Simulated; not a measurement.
{"property": "formation energy and charge levels of a defect in a 2D semiconductor or insulator", "host": "monolayer SnS₂ (1T)", "formula": "SnS2", "defect": "C on a site of S beside a vacancy on a site of S in the same plane of atoms", "symbol": "C_S–v_S", "series": ["Atoms on a site of S, beside a vacancy on a site of S in the same plane of atoms, in monolayer SnS₂, with what is put in changing", "Monolayers with C on the site of an anion beside a vacancy on the site of an anion in the same plane of atoms, with the host changing"], "method": "Plane-wave PAW DFT in our DFT code, on a free-standing monolayer that repeats only in its plane, with no symmetry and no vibrations. r²SCAN+rVV10 made 80 rough relaxations in a cell of 36 sites at one k-point, from different sites, remade bonds, random moves and net spins, and from the lowest neutral shapes among 120 relaxations in a learned potential. The search had no starts from the learned potential PET-MAD. In 3,051 other cases its starts gave a neutral form over 0.1 eV (4% of a typical gap) below the other first starts' in 1.0%, and such a form of another defect in 2.4%. That test covered only neutral states. r²SCAN+rVV10 relaxed the lowest few at each charge in the main cell of 108 sites at Γ, and HSE06, which has no dispersion here, relaxed the lowest few of those, and each charge's shape at the next. r²SCAN+rVV10 also tried HSE06's lowest. rev-vdW-DF2 relaxed only r²SCAN+rVV10's lowest, or failing that HSE06's. Each of these three functionals has its own lattice, which is held. Forces were brought under 0.025 eV/Å. The charges from −2 to +2 were tried. The screened hybrid is a single point on HSE06's structure. It is r²SCAN with a share of exact exchange that follows the sheet's calculated screening, from 13% at short range to 100% at long range. Spin–orbit coupling is only in the values that name it, which are single points with any moment along the normal. Each listed charge's lowest state in the main cell was tested by our DFT code's search for lower electronic states. A charged cell is corrected to a lone defect by our own form of the dielectric-slab correction (after Komsa and others, Phys. Rev. X 4, 031044), with r²SCAN+rVV10's static polarisabilities and the far atoms' potentials.", "lab_check_and_known_error": "This kind missed its lab check for levels, sites and ionisation energies, and passed it for the type of doping. The levels were measured by tunnelling in Mo and W dichalcogenides on substrates, while these sheets are free, and are themselves uncertain by 0.1 to 0.35 eV. With spin–orbit shifts added, HSE06's one-electron levels missed 21 measured depths by 0.30 eV on average (14% of the gap, against a mark of 10%), mostly by being shallower, and ordered 87% of clearly different pairs rightly. Its charge transition levels missed 12 by 0.29 eV (15%), the screened hybrid's by 0.27 (14%), and both ordered only 55% rightly. HSE06 had the measured type of doping in 24 of 26 cases, and the site, shape or spin in 10 of 14, some of them measured on thicker crystals, and two hosts' ionisation energies missed by 3% on average. Before doubtful measurements were set aside those were 25 of 29, 10 of 15 and, for three hosts, 6%. No formation energy was checked against a measurement. In r²SCAN+rVV10, and mostly in Mo and W dichalcogenides, a cell about twice as large moved formation energies and levels by 0.02 eV on average (under 1% of the mean energy or gap), though a shallow carrier's can move by 0.2. In that functional VASP repeated 49 formation energies to 0.02 eV on average (0.7% of their mean size), and 99 levels to under 0.01 eV (0.3% of the gap). In 59 cases from across this kind, a search with three times the starts found an HSE06 state that was over 0.1 eV lower (4% of a typical gap) at 10 of 195 charges, by up to 0.85 eV, though at none in a Mo or W dichalcogenide.", "definitions": "A defect counts as named while its guests stay near their sites and no other atom leaves its own by most of a bond. Other defects of the same atoms, such as swaps, weren't searched in full. Charge transition levels are thermodynamic, between the lowest shapes and spins found at each charge, and include the weakly screened energy of charging a sheet in vacuum. Of the band gaps, only the screened hybrid's and G₀W₀'s have that energy too, so a level just beyond another method's edge (a negative depth) can be inside a free sheet's gap. The screened hybrid's depths can be a few tenths of an eV too large, as its gap is mostly wider than G₀W₀'s and lacks spin–orbit coupling. A substrate or a dielectric would narrow the gap, and make donors and acceptors shallower. A carrier spreads over the cell if its mean weight on the outer half of the atoms is over 60% of that on all. A charge that is only such a carrier isn't counted, and a method that doesn't hold a charge has no value for its levels. A defect that is positive at mid-gap acts as a donor, and one that is negative as an acceptor, while a neutral one may still be a deep trap. There two charges are given where a level lies within 0.1 eV, and a neutral defect's spread carrier counts as given up. The screening length is 2π times the in-plane polarisability. One-electron levels are Kohn–Sham eigenvalues above that method's valence band, aligned by the far atoms with no charge correction. They're among the ten bands on either side of the last filled one, less those that spread over the cell. Without spin or spin–orbit coupling each holds two electrons. HSE06's solid reservoirs have r²SCAN+rVV10's cells, which are scaled to its own minimum unless they hold layers, chains or molecules. In a limit that is rich in one of the host's elements, the monolayer sets the other's, and no further compound is considered. A method in which the monolayer is unstable against its elements has no such limits. Heights count from the bent sheet, and nearest atoms are in Å from the defect's middle, with z along the normal. Moments are Hirshfeld's. A small v is a vacancy.", "notes": ["In HSE06 and r²SCAN+rVV10 neutral C_S–v_S is metastable, since the same atoms are lower as another defect, which is described at the end. No barrier between them was calculated, and no other neutral value is of that form.", "C_S–v_S(0) is counted, in r²SCAN+rVV10 and the runs that start from it, with another shape. There: One Sn lies 1.36 Å along the normal and 0.39 Å sideways from a site of Sn, with 1 C at 2.27 Å and 2 S at 2.57 and 2.75 Å. From it, that site's other neighbours are 2 S at 3.28 and 4.05 Å. One C lies 1.28 Å inwards and 0.58 Å sideways from a site of S, with 1 S at 1.82 Å and 3 Sn at 2.18, 2.27 and 2.36 Å. Around a taken site of Sn, S–S has closed from 3.66 to 3.16 Å. A site of S is empty, and around it Sn–Sn is 4.02 Å, against 3.66 Å in the perfect sheet. The sheet bends by 0.5 Å across the cell.", "In HSE06 the level to the charge -2 lies well inside the conduction band, and isn't listed.", "The charge +3 wasn't tried, and may be stable too."], "host_values": {"lattice_constants_Å": {"HSE06": [3.66], "r²SCAN+rVV10": [3.655], "rev-vdW-DF2": [3.683]}, "bonds_in_HSE06_Å": {"Sn–S": [2.56]}, "band_gap_eV": {"HSE06": 2.52, "screened hybrid": 3.58, "r²SCAN+rVV10": 1.95, "rev-vdW-DF2": 1.48, "r²SCAN+rVV10 with spin–orbit coupling": 1.96, "G₀W₀ from r²SCAN, on HSE06's structure": 3.38}, "valence_band_from_the_vacuum_eV": {"HSE06": -7.44, "screened hybrid": -8.03, "r²SCAN+rVV10": -7.11, "rev-vdW-DF2": -6.95, "r²SCAN+rVV10 with spin–orbit coupling": -7.11}, "static_screening_length_in_r²SCAN+rVV10_Å": 46.2, "carriers_trapped_by_the_perfect_sheet": {"about": "In the same cells and methods, the sheet with no defect was searched for a pair of holes or of electrons that traps itself, from joined atoms and broken bonds, and in HSE06 for a single carrier, from a few distortions. A positive depth means that they are lower trapped than in the band, and a negative one that the state is metastable. No barrier to trapping was calculated, and none of this was checked against a measurement.", "states": [{"carriers": "two holes", "structure_in_HSE06": "Of the host's atoms, these have drawn together: S–S from 3.66 to 2.11 Å. Of the host's atoms, these have drawn apart: S–Sn from 2.56 to 3.73 Å and S–Sn from 2.56 to 3.74 Å. The sheet bends by 0.2 Å across the cell.", "transition": "(+2/0)", "above_the_valence_band_eV": {"HSE06": 0.08, "screened hybrid": 0.51, "r²SCAN+rVV10": -0.37}}]}, "formation_energy_eV_per_formula_unit": {"HSE06": -1.36, "r²SCAN+rVV10": -1.38, "rev-vdW-DF2": -1.11}}, "formation_energy_when_neutral_eV": {"caution": "Some of these results are doubtful; see the notes after them.", "from graphite and α-S": {"HSE06": 6.14, "r²SCAN+rVV10": 6.39, "rev-vdW-DF2": 5.48}, "on the two limits": "They are lower bounds, since a guest's own compounds with the host's elements may form first, which can raise them by several eV.", "Sn-rich, with C from graphite": {"HSE06": 4.78, "r²SCAN+rVV10": 5.01, "rev-vdW-DF2": 4.37}, "S-rich, with C from graphite": {"HSE06": 6.14, "r²SCAN+rVV10": 6.39, "rev-vdW-DF2": 5.48}, "notes_on_the_results": {"caution": ["At the charge 0, r²SCAN+rVV10 has another shape or spin than HSE06, and rev-vdW-DF2 starts from that. At the charge 0 the same atoms were 0.9 eV lower as another defect, in HSE06, which isn't counted. The defect bends or strains the whole cell, so its energies depend on the cell's size, and a substrate would change them."]}}, "energy_to_part_it_into_its_two_neutral_defects_eV": {"HSE06": 0.75, "r²SCAN+rVV10": 0.77, "rev-vdW-DF2": 0.68}, "charge_with_the_Fermi_level_at_mid_gap": {"HSE06": "+1", "screened hybrid": "+1", "r²SCAN+rVV10": "+1", "rev-vdW-DF2": "0"}, "charges_stable_within_the_gap": {"HSE06": [2, 1, 0, -1], "screened hybrid": [2, 1, 0, -1]}, "charge_transition_levels": [{"transition": "(+2/+1)", "caution": "Some of these results are doubtful; see the notes after them.", "from_the_vacuum_eV": {"HSE06": -6.45, "screened hybrid": -6.74, "r²SCAN+rVV10": -6.71, "rev-vdW-DF2": -6.38, "r²SCAN+rVV10 with spin–orbit coupling": -6.71}, "above_the_valence_band_eV": {"HSE06": 0.99, "screened hybrid": 1.28, "r²SCAN+rVV10": 0.4, "rev-vdW-DF2": 0.57, "r²SCAN+rVV10 with spin–orbit coupling": 0.4}, "below_the_conduction_band_eV": {"HSE06": 1.53, "screened hybrid": 2.3, "r²SCAN+rVV10": 1.55, "rev-vdW-DF2": 0.92, "r²SCAN+rVV10 with spin–orbit coupling": 1.55}, "notes_on_the_results": {"caution": ["At the charge +2 the same atoms were 0.5 eV lower as another defect, in r²SCAN+rVV10's rough search, which isn't counted."]}}, {"transition": "(+1/0)", "caution": "Some of these results are doubtful; see the notes after them.", "from_the_vacuum_eV": {"HSE06": -6.07, "screened hybrid": -5.9, "r²SCAN+rVV10": -6.01, "rev-vdW-DF2": -6.59, "r²SCAN+rVV10 with spin–orbit coupling": -6.0}, "above_the_valence_band_eV": {"HSE06": 1.38, "screened hybrid": 2.13, "r²SCAN+rVV10": 1.11, "rev-vdW-DF2": 0.35, "r²SCAN+rVV10 with spin–orbit coupling": 1.11}, "below_the_conduction_band_eV": {"HSE06": 1.15, "screened hybrid": 1.46, "r²SCAN+rVV10": 0.85, "rev-vdW-DF2": 1.13, "r²SCAN+rVV10 with spin–orbit coupling": 0.85}, "notes_on_the_results": {"caution": ["At the charge 0, r²SCAN+rVV10 has another shape or spin than HSE06, and rev-vdW-DF2 starts from that. At the charge 0 the same atoms were 0.9 eV lower as another defect, in HSE06, which isn't counted."]}}, {"transition": "(0/-1)", "caution": "Some of these results are doubtful; see the notes after them.", "from_the_vacuum_eV": {"HSE06": -5.08, "screened hybrid": -5.38, "r²SCAN+rVV10": -5.23, "rev-vdW-DF2": -4.95, "r²SCAN+rVV10 with spin–orbit coupling": -5.22}, "above_the_valence_band_eV": {"HSE06": 2.37, "screened hybrid": 2.65, "r²SCAN+rVV10": 1.88, "rev-vdW-DF2": 2.0, "r²SCAN+rVV10 with spin–orbit coupling": 1.89}, "below_the_conduction_band_eV": {"HSE06": 0.16, "screened hybrid": 0.94, "r²SCAN+rVV10": 0.07, "rev-vdW-DF2": -0.51, "r²SCAN+rVV10 with spin–orbit coupling": 0.07}, "notes_on_the_results": {"caution": ["At the charge 0, r²SCAN+rVV10 has another shape or spin than HSE06, and rev-vdW-DF2 starts from that. At the charge 0 the same atoms were 0.9 eV lower as another defect, in HSE06, which isn't counted."]}}], "agreement_of_the_methods": "HSE06, r²SCAN+rVV10 and rev-vdW-DF2 agree on the sign of the formation energy from the elements, and span 0.91 eV, or 14% of the largest. HSE06, screened hybrid, r²SCAN+rVV10 and rev-vdW-DF2 disagree on its charge at mid-gap. From the vacuum, the 4 functionals' (+2/+1) levels span 0.36 eV, or 14% of HSE06's gap. From the vacuum, the 4 functionals' (+1/0) levels span 0.69 eV, or 27% of HSE06's gap. From the vacuum, the 4 functionals' (0/-1) levels span 0.43 eV, or 17% of HSE06's gap.", "states": [{"charge": 2, "method": "HSE06", "net_spin_μB": 0, "structure": "One C lies 1.65 Å inwards and 0.67 Å sideways from a site of S, with 1 S at 1.83 Å and 3 Sn at 2.15, 2.18 and 2.30 Å. A site of S is empty, and around it Sn–Sn is 4.01, 4.32 and 4.51 Å, against 3.66 Å in the perfect sheet. The two sites are 3.66 Å apart, in one plane of atoms. Of the host's atoms, these have drawn apart: S–Sn from 2.56 to 3.62 Å. The sheet bends by 0.4 Å across the cell.", "Bader_charges_e": ["C -1.07"], "one_electron_levels_in_the_gap_eV": {"HSE06": ["0.16: filled, 72% on S, 15% on C, 14% on Sn", "0.33: filled, 76% on S, 12% on C, 11% on Sn"], "r²SCAN+rVV10 with spin–orbit coupling": ["0.08 (×2): filled", "0.16 (×2): filled", "0.35 (×2): filled"]}, "charge_correction_eV": 2.41, "nearest_atoms": ["C 0.92 -1.37 -0.20", "S 2.11 -1.96 -1.47", "Sn 0.46 -3.31 0.60", "Sn 2.28 0.27 0.26", "Sn -1.05 -0.43 -0.89", "Sn 0.61 3.51 -0.30", "Sn -3.39 3.41 -0.60", "S 0.49 1.37 -1.55", "S -2.73 -0.83 0.92", "S -1.66 -2.34 -2.17", "S 2.05 2.39 1.50", "S -4.87 2.27 1.10", "Sn 4.06 -2.98 -0.01", "S -3.20 5.29 1.15", "S 0.38 5.39 1.32", "S 4.08 -0.91 1.55", "S 2.43 -4.17 1.70", "S -1.32 4.41 -1.64", "S -1.60 -4.10 1.54", "S 0.47 -5.02 -1.20", "S -3.13 1.25 -1.80"], "next_states_found": [{"higher_by_eV": {"HSE06": 1.25}, "net_spin_μB": 2, "structure": "One C lies 0.70 Å inwards and 0.05 Å sideways from a site of S, with 3 Sn at 2.17, 2.24 and 2.38 Å. A site of S is empty, and around it Sn–Sn is 4.09 and 4.16 (×2) Å, against 3.66 Å in the perfect sheet. The two sites are 3.66 Å apart, in one plane of atoms. The sheet bends by 0.2 Å across the cell."}]}, {"charge": 1, "method": "HSE06", "net_spin_μB": 1, "structure": "One C lies 0.68 Å inwards from a site of S, with 3 Sn at 2.16 and 2.19 (×2) Å. A site of S is empty, and around it Sn–Sn is 4.07, 4.09 and 4.17 Å, against 3.66 Å in the perfect sheet. The two sites are 3.66 Å apart, in one plane of atoms. The sheet bends by 0.2 Å across the cell.", "largest_moments_μB": ["C 0.74", "S 0.07"], "Bader_charges_e": ["C -1.05"], "one_electron_levels_in_the_gap_eV": {"HSE06": ["0.05: up, filled, 72% on S, 20% on C, 8% on Sn", "0.13: up, filled, 78% on S, 13% on C, 9% on Sn", "0.20: up, filled, 54% on S, 39% on C, 7% on Sn", "0.25 (×2): down, filled, 72% on S, 18% on C, 11% on Sn"], "r²SCAN+rVV10 with spin–orbit coupling": ["0.07: filled", "0.13: filled", "0.23 (×2): filled", "0.25: filled"]}, "charge_correction_eV": 0.6, "nearest_atoms": ["C 0.91 -1.59 0.63", "Sn -0.83 -0.82 -0.38", "Sn 2.70 -0.60 -0.10", "Sn 0.97 -3.67 -0.06", "Sn -2.95 2.77 -0.35", "Sn 1.14 2.74 -0.45", "S 2.85 -2.70 -1.62", "S 0.88 0.64 -1.69", "S -1.03 -2.81 -1.76", "S 2.62 1.63 1.25", "S 0.90 4.63 1.24", "S -2.64 -1.55 1.30", "S -2.72 4.66 1.29", "S -2.66 0.56 -1.48", "S -4.48 1.64 1.32", "S 4.54 -1.58 1.39", "S -0.92 -4.71 1.37", "S 2.77 -4.73 1.42", "S -0.94 3.68 -1.57"], "next_states_found": [{"higher_by_eV": {"HSE06": 0.07}, "net_spin_μB": 1, "structure": "One Sn lies 0.80 Å along the normal and 0.80 Å sideways from a site of Sn, with 1 C at 2.27 Å and 3 S at 2.37, 2.41 and 2.51 Å. From it, that site's other neighbours are 1 S at 3.01 Å. One C lies 1.66 Å inwards and 0.76 Å sideways from a site of S, with 1 S at 1.82 Å and 3 Sn at 2.14, 2.19 and 2.27 Å. A site of S is empty, and around it Sn–Sn is 3.82 Å, against 3.66 Å in the perfect sheet. Of the host's atoms, these have drawn apart: S–Sn from 2.56 to 3.73 Å. The sheet bends by 0.4 Å across the cell."}, {"higher_by_eV": {"HSE06": 0.21}, "net_spin_μB": 1, "structure": "One Sn lies 1.23 Å along the normal and 0.10 Å sideways from a site of Sn, with 1 C at 2.32 Å and 2 S at 2.57 and 2.68 Å. From it, that site's other neighbours are 1 S at 3.17 Å. One S lies 1.12 Å outwards and 0.24 Å sideways from a site of S, with 2 Sn at 2.39 and 2.46 Å. One Sn lies 0.95 Å along the normal and 0.83 Å sideways from a site of Sn, with 1 C at 2.32 Å and 4 S at 2.39, 2.45, 2.48 and 2.88 Å. From it, that site's other neighbours are 1 S at 3.78 Å. One S lies 0.50 Å inwards and 1.00 Å sideways from a site of S, with 2 Sn at 2.45 and 2.48 Å. From it, that site's other neighbours are 1 Sn at 3.49 Å. One C lies 0.32 Å from the sheet's middle plane, with 1 S at 1.72 Å and 3 Sn at 2.18 and 2.32 (×2) Å. A site of S is empty. Around a taken site of Sn, S–S has closed from 3.66 to 3.06 Å. A site of S is empty, and around it Sn–Sn is 4.09 Å, against 3.66 Å in the perfect sheet. Of the host's atoms, these have drawn apart: S–Sn from 2.56 to 3.04 Å. The sheet bends by 0.6 Å across the cell."}]}, {"charge": 0, "method": "HSE06", "net_spin_μB": 0, "structure": "One Sn lies 1.42 Å along the normal and 0.17 Å sideways from a site of Sn, with 1 C at 2.30 Å and 2 S at 2.58 and 2.76 Å. From it, that site's other neighbours are 1 S at 3.41 Å. One S lies 1.10 Å outwards and 0.20 Å sideways from a site of S, with 2 Sn at 2.39 and 2.46 Å. One Sn lies 0.89 Å along the normal and 1.06 Å sideways from a site of Sn, with 1 C at 2.22 Å and 3 S at 2.39, 2.43 and 2.47 Å. From it, that site's other neighbours are 2 S at 3.27 and 3.87 Å. One S lies 0.51 Å inwards and 0.91 Å sideways from a site of S, with 2 Sn at 2.44 and 2.47 Å. From it, that site's other neighbours are 1 Sn at 3.43 Å. One C lies 0.12 Å from the sheet's middle plane, with 1 S at 1.79 Å and 3 Sn at 2.18, 2.22 and 2.30 Å. A site of S is empty. Around a taken site of Sn, S–S has closed from 3.66 to 3.10 Å. A site of S is empty, and around it Sn–Sn is 4.10 Å, against 3.66 Å in the perfect sheet. The sheet bends by 0.6 Å across the cell.", "Bader_charges_e": ["Sn +1.00", "S -0.82", "Sn +1.64", "S -0.85", "C -1.11"], "one_electron_levels_in_the_gap_eV": {"HSE06": ["0.12: filled, 90% on S, 9% on Sn", "0.25: filled, 85% on S, 13% on Sn", "0.34: filled, 92% on S, 6% on Sn", "0.43: filled, 72% on S, 15% on Sn, 13% on C", "1.07: filled, 51% on S, 34% on Sn, 15% on C"], "r²SCAN+rVV10 with spin–orbit coupling": ["0.05 (×2): filled", "0.09 (×2): filled", "0.35 (×2): filled", "0.61 (×2): filled", "0.98 (×2): filled"]}, "nearest_atoms": ["Sn -1.53 -0.14 1.54", "S 0.31 0.95 -2.71", "Sn 1.09 -0.46 -0.93", "S 1.32 1.40 0.68", "C -0.58 -1.58 0.02", "S -1.75 -2.17 -1.20", "S -2.94 0.65 -0.70", "Sn 0.43 2.81 -1.11", "Sn 0.37 -3.53 0.29", "S 2.18 -2.55 -1.53", "S 4.01 -1.31 1.46", "S -3.63 -1.59 1.95", "S 4.03 0.74 -1.70", "Sn -3.54 2.90 -0.08", "Sn 4.15 2.87 -0.59", "Sn -3.38 -3.45 0.23", "S 0.37 4.76 0.94", "S 3.89 4.79 1.05", "S -3.24 4.88 1.36", "Sn 5.67 -0.30 -0.06", "S -1.55 -4.57 1.65", "S 5.70 1.91 1.23", "Sn 4.02 -3.34 0.13", "S 2.20 -4.48 1.65", "Sn -5.17 -0.34 0.37", "S -1.69 3.89 -1.72", "S -5.22 1.89 1.63", "S 2.32 4.06 -2.03"], "next_states_found": [{"higher_by_eV": {"HSE06": 0.01}, "net_spin_μB": 0, "structure": "One Sn lies 0.87 Å along the normal and 0.87 Å sideways from a site of Sn, with 1 C at 2.25 Å and 3 S at 2.37 (×2) and 2.52 Å. From it, that site's other neighbours are 1 S at 3.14 Å. One C lies 1.68 Å inwards and 0.81 Å sideways from a site of S, with 1 S at 1.82 Å and 3 Sn at 2.13, 2.19 and 2.25 Å. A site of S is empty, and around it Sn–Sn is 3.71 Å, against 3.66 Å in the perfect sheet. Of the host's atoms, these have drawn apart: S–Sn from 2.56 to 3.77 Å. The sheet bends by 0.5 Å across the cell."}, {"higher_by_eV": {"HSE06": 0.05}, "net_spin_μB": 0, "structure": "One Sn lies 1.49 Å along the normal and 0.32 Å sideways from a site of Sn, with 1 C at 2.26 Å and 2 S at 2.57 and 2.78 Å. From it, that site's other neighbours are 2 S at 3.30 and 4.25 Å. One C lies 1.24 Å inwards and 0.60 Å sideways from a site of S, with 1 S at 1.82 Å and 3 Sn at 2.17, 2.26 and 2.34 Å. Around a taken site of Sn, S–S has closed from 3.66 to 3.16 Å. A site of S is empty, and around it Sn–Sn is 4.08 Å, against 3.66 Å in the perfect sheet. The sheet bends by 0.5 Å across the cell."}]}, {"charge": -1, "method": "HSE06", "net_spin_μB": 1, "structure": "One C lies 0.76 Å inwards and 0.09 Å sideways from a site of S, with 3 Sn at 2.17 (×2) and 2.19 Å. A site of S is empty, and around it Sn–Sn is 3.76, 3.85 and 4.12 Å, against 3.66 Å in the perfect sheet. The two sites are 3.66 Å apart, in one plane of atoms. The sheet bends by 0.3 Å across the cell.", "largest_moments_μB": ["C 0.74", "S 0.06"], "Bader_charges_e": ["C -1.05"], "one_electron_levels_in_the_gap_eV": {"HSE06": ["0.16 (×2): up, filled, 74% on S, 18% on C, 8% on Sn", "0.24: up, filled, 52% on S, 42% on C, 7% on Sn", "1.03: up, filled, 66% on S, 34% on Sn", "0.30: down, filled, 70% on S, 19% on C, 11% on Sn", "0.33: down, filled, 72% on S, 18% on C, 11% on Sn", "1.03: down, filled, 66% on S, 34% on Sn"], "r²SCAN+rVV10 with spin–orbit coupling": ["0.13 (×2): filled", "0.18 (×2): filled", "0.30 (×3): filled", "0.99 (×2): filled"]}, "charge_correction_eV": 0.58, "nearest_atoms": ["C 0.87 -1.57 0.46", "Sn -2.51 2.53 0.49", "Sn -0.90 -0.82 -0.54", "Sn 2.65 -0.56 -0.28", "Sn 0.95 -3.66 -0.19", "Sn 1.08 2.80 -0.60", "S 2.86 -2.72 -1.74", "S 0.89 0.66 -1.85", "S -1.01 -2.91 -1.84", "S 2.58 1.63 1.10", "S 4.50 -1.57 1.26", "S -2.59 -1.66 1.29", "S 2.76 -4.71 1.31", "S 1.01 4.64 1.25", "S -0.88 -4.75 1.31", "S -2.74 0.45 -1.51", "S -0.88 3.83 -1.59", "S -4.66 1.38 1.66", "S -2.62 4.99 1.65"]}], "lowest_neutral_shapes_of_the_search": [{"method": "r²SCAN+rVV10, roughly, in the small cell", "above_the_lowest_eV": 0.0, "net_spin_μB": 0, "structure": "One Sn lies 1.38 Å along the normal and 0.35 Å sideways from a site of Sn, with 1 C at 2.26 Å and 2 S at 2.58 and 2.74 Å. From it, that site's other neighbours are 2 S at 3.32 and 4.07 Å. One C lies 1.25 Å inwards and 0.60 Å sideways from a site of S, with 1 S at 1.84 Å and 3 Sn at 2.18, 2.26 and 2.35 Å. Around a taken site of Sn, S–S has closed from 3.66 to 3.19 Å. A site of S is empty, and around it Sn–Sn is 4.04 Å, against 3.66 Å in the perfect sheet. The sheet bends by 0.3 Å across the cell."}, {"method": "r²SCAN+rVV10, roughly, in the small cell", "above_the_lowest_eV": 0.13, "net_spin_μB": 2, "structure": "One C lies 0.70 Å inwards and 0.05 Å sideways from a site of S, with 3 Sn at 2.17 (×2) and 2.20 Å. A site of S is empty, and around it Sn–Sn is 3.85, 3.94 and 4.05 Å, against 3.66 Å in the perfect sheet. The two sites are 3.65 Å apart, in one plane of atoms."}, {"method": "r²SCAN+rVV10, roughly, in the small cell", "above_the_lowest_eV": 0.16, "net_spin_μB": 0, "structure": "One Sn lies 0.84 Å along the normal and 0.68 Å sideways from a site of Sn, with 1 C at 2.29 Å and 4 S at 2.38, 2.41, 2.57 and 2.87 Å. One C lies 1.67 Å inwards and 0.69 Å sideways from a site of S, with 1 S at 1.83 Å and 3 Sn at 2.13, 2.20 and 2.29 Å. A site of S is empty, and around it Sn–Sn is 3.70 Å, against 3.66 Å in the perfect sheet. Of the host's atoms, these have drawn apart: S–Sn from 2.57 to 3.73 Å. The sheet bends by 0.3 Å across the cell."}, {"method": "r²SCAN+rVV10, roughly, in the small cell", "above_the_lowest_eV": 0.37, "net_spin_μB": 0, "structure": "One C lies 0.39 Å inwards from a site of S, with 3 Sn at 2.16, 2.18 and 2.20 Å. Around a taken site of S, Sn–Sn has closed from 3.66 to 3.20 Å. A site of S is empty, and around it Sn–Sn is 4.02, 4.04 and 4.20 Å, against 3.66 Å in the perfect sheet. The two sites are 3.65 Å apart, in one plane of atoms."}], "the_same_neutral_atoms_as_another_defect": {"lower_by_eV": {"HSE06": 0.93, "r²SCAN+rVV10": 0.7}, "method": "HSE06", "net_spin_μB": 0, "structure": "One S lies 0.67 Å outwards and 0.90 Å sideways from a site of S, with 1 C at 1.67 Å and 1 Sn at 2.58 Å. From it, that site's other neighbours are 2 Sn at 3.37 and 3.56 Å. One S lies 1.34 Å beyond the sheet's outer plane of atoms, leaning from its nearest atom, with 1 C at 1.63 Å. One C lies 0.43 Å outwards and 0.85 Å sideways from a site of S, with 2 S at 1.63 and 1.67 Å and 1 Sn at 2.28 Å. A site of S is empty, and around it Sn–Sn is 3.59, 3.89 and 4.12 Å, against 3.66 Å in the perfect sheet. A site of S is empty, and around it Sn–Sn is 3.84, 3.96 and 4.06 Å, against 3.66 Å in the perfect sheet. A site of S is empty, and around it Sn–Sn is 3.56, 3.84 and 3.89 Å, against 3.66 Å in the perfect sheet. Of the host's atoms, these have drawn apart: S–Sn from 2.56 to 3.04 Å. The sheet bends by 0.6 Å across the cell."}, "run_times": ["r²SCAN+rVV10 single point in our DFT code (36 atoms): 12 s on 4 vCPUs (AMD EPYC).", "r²SCAN+rVV10 rough relaxations of the search, up to eight in turn, in our DFT code, 17 runs (35 atoms): 62 to 620 s each on 4 vCPUs (AMD EPYC 9755).", "relaxations with a learned potential, and not DFT (35 atoms): 10 s on one shared H100.", "r²SCAN+rVV10 single point in our DFT code, 7 runs (107 to 108 atoms): 27 to 164 s each on 16 vCPUs (AMD EPYC, AMD EPYC 9755, Intel Xeon 6975P-C).", "r²SCAN+rVV10 relaxation in our DFT code, 17 runs (107 atoms): 118 to 368 s each on 16 vCPUs (AMD EPYC 9755, Intel Xeon 6975P-C, Intel Xeon Platinum 8375C).", "HSE06 single point in our DFT code (108 atoms): 14 s on one H100.", "HSE06 relaxation in our DFT code, 20 runs (107 atoms): 13 to 30 s each on one H100.", "r²SCAN+rVV10 search for a lower electronic state in our DFT code, 7 runs (107 atoms): 190 to 290 s each on 16 vCPUs (AMD EPYC 9755, Intel Xeon 6975P-C).", "HSE06 search for a lower electronic state in our DFT code, 8 runs (107 atoms): 25 to 50 s each on one H100.", "screened hybrid single point in our DFT code (108 atoms): 26 s on one H200.", "screened hybrid single point with a search for a lower electronic state in our DFT code, 5 runs (107 atoms): 34 to 82 s each on one H100.", "rev-vdW-DF2 single point in our DFT code (108 atoms): 23 s on 16 vCPUs (AMD EPYC).", "rev-vdW-DF2 relaxation with a search for a lower electronic state in our DFT code, 5 runs (107 atoms): 151 to 380 s each on 16 vCPUs (AMD EPYC 9755).", "r²SCAN+rVV10 spin–orbit single point in our DFT code (108 atoms): 13 s on one H200.", "r²SCAN+rVV10 spin–orbit single point with a search for a lower electronic state in our DFT code, 5 runs (107 atoms): 11 to 41 s each on one H100."]}